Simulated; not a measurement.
{"material": "amorphous SiO₂/largely crystalline HfO₂ with an oxide layer of 50% Mg and 50% Tm, at 3.6×10¹⁴ cations/cm²", "family": "thinner and thicker dipole layers between amorphous silica and largely crystalline hafnia", "design": {"dopant": "Mg", "codopant": "Tm", "share": 50, "cations": 4}, "added_cations_1e14_per_cm2": {"Mg": 1.81, "Tm": 1.81}, "method": "Learned potentials made this structure. NEP89 quenched the two films, and PET-MAD relaxed them, and then, with every mass set to 25 u, melted the middle of the stack at 5000 K, held it at 3200 K for 4.5 ps, cooled it to 1400 K in 9 ps and then to 100 K, and relaxed it. r²SCAN in our DFT code at 500 eV (PAW, Γ point, dipole correction) then relaxed it for up to 12 steps, towards 0.12 eV/Å. Atoms tagged 0 stayed where the potentials put them, and those tagged 2 moved as one body. The undoped stacks' and crystalline oxides' values were calculated beforehand in our DFT code, with the same PAW files. A threshold shift is the vacuum step of a blank, which is the same stack with a layer of HfO₂, less this stack's. The learned potential is poor for open 4f shells, so it melted Lu in place of Tm, and only the DFT relaxation tells the two apart. There Tm is trivalent, with its 4f electrons held in the core, so their levels are left out of the gap. The blank's layer has as many cations as this one. What HSE06 adds to the blank is taken from a blank with eight. No cell was tested for whether bonds still join the silica to the hafnia.", "check_against_measurements": "At this dose the method failed its check. With La, Al and Y, mean shifts from the blank were 0.165 V off, where predicting no shift gives 0.166, though the three came out in the measured order. From the stack with no layer, which wasn't the check's zero, they were 0.05 V off. The measured values were interpolated or scaled from other doses, and the other elements and quantities are unchecked at this one. Measured with Mg alone, in other stacks: −0.2 V (Ritzenthaler et al., ICICDT 2015) and −0.5 V (Sato et al., VLSI Symposium 2008), both at unknown doses. No measured shift was compared for Tm.", "limits": "There is no silicon channel, gate metal or fixed charge, and the layer was put at the interface by hand. The potentials have no explicit long-range electrostatics. PET-MAD's energies favour large dipoles more than r²SCAN's do, so it probably exaggerates differences between layers. The slab's free faces can set its gap. The melt's height is fixed by an assumed volume for each oxide, which the added thickness mostly repeats.", "note": "This is one small glass. Its step scatters from glass to glass by 0.6 to 1.2 V, depending on the layer, so only the mean of many is a prediction. A state's shares are as our DFT code divides it among the atoms, and another division would give other shares.", "caution": "Some of these results are doubtful; see the notes after them.", "zero_of_the_shifts": "The blank only adds HfO₂ to HfO₂, which should shift nothing, yet its vacuum step lies 0.21 ± 0.05 V from that of the stack with no layer, for an unknown cause. So the zero of these shifts is unsure by about that much, and those from the blank were mostly more negative than the measured ones.", "threshold_shift_of_all_cells_V": {"mean": -0.26, "standard_error": 0.084, "cells": 127, "mean_from_the_stack_with_no_layer": -0.047}, "r2SCAN": {"vacuum_step_hafnia_less_silica_eV": -1.566, "slab_gap_eV": 3.556, "highest_filled_state_shares": {"Si": 0.0, "O": 0.94, "Hf": 0.04, "Mg": 0.0, "Tm": 0.01}, "lowest_empty_state_shares": {"Si": 0.0, "O": 0.39, "Hf": 0.61, "Mg": 0.0, "Tm": 0.0}, "threshold_shift_V": 0.964, "largest_force_left_eV_per_angstrom": 0.725, "dopants": {"Mg": {"effective_coordination_number": 4.4, "oxygen_bond_angstrom": 2.037, "share_of_its_oxygens_on_Si": 0.33, "share_of_its_oxygens_on_Hf": 0.67}, "Tm": {"effective_coordination_number": 4.6, "oxygen_bond_angstrom": 2.206, "share_of_its_oxygens_on_Si": 0.33, "share_of_its_oxygens_on_Hf": 0.67}}, "Si_O_Si_bridges": 46, "oxygens_on_one_Si": 4, "O_O_bonds": 0}, "structure_from_the_learned_potentials": {"cell_angstrom": [10.5, 10.5, 28.0], "elements": "Si Si O O O O O Si O O Si O O O Si O O O Si O O Si Si O O O O Si O O O O Si O Si O Si O Si O O O O O Si O Si Si Si O O Si Si O O O O O O Si O O O O O Si O Si Si O Si O O O O Hf O Hf Hf Hf O O O O O O Hf Hf Hf O O O Hf Hf Hf O O O O O Hf O O O O Hf Hf O O Hf O Hf O O O Hf Hf O O O Hf Hf O O Hf O Hf Hf O Hf O Hf O O O O O O O O O O O O Mg O O O O Tm Tm Mg O", "tags": "000111010100000011001001000110110001111011011111100000000101101100010110222122122112112112122112112122221111222212121212121111222122111111112222111111111", "positions_angstrom": [[7.484, 8.54, 6.414], [7.099, 0.85, 6.402], [1.597, 6.34, 6.072], [5.516, 0.611, 12.225], [5.319, 4.39, 12.413], [8.183, 0.465, 11.741], [4.735, 9.194, 9.08], [3.218, 8.665, 12.033], [6.748, 2.186, 5.536], [0.277, 0.794, 11.24], [2.865, 2.581, 6.539], [6.34, 3.605, 7.647], [8.898, 7.745, 6.46], [1.711, 3.65, 6.102], [1.023, 4.974, 6.713], [5.766, 0.5, 7.302], [2.799, 4.998, 12.329], [8.313, 4.976, 12.655], [5.43, 6.338, 6.177], [4.28, 2.982, 5.899], [6.67, 2.588, 11.015], [6.027, 9.98, 8.553], [9.657, 0.68, 8.233], [9.947, 3.166, 11.627], [5.428, 6.012, 7.792], [2.886, 7.628, 8.028], [1.308, 4.886, 8.315], [3.872, 4.061, 13.113], [1.638, 6.357, 10.45], [9.919, 5.189, 6.521], [6.592, 0.295, 9.791], [0.285, 5.642, 12.588], [6.574, 5.019, 8.429], [10.076, 2.051, 9.027], [5.82, 3.424, 6.106], [1.694, 2.934, 10.342], [6.749, 0.993, 11.222], [3.607, 2.434, 12.897], [1.715, 6.129, 12.048], [6.456, 7.503, 5.748], [3.603, 1.218, 10.527], [9.794, 5.221, 10.228], [7.07, 8.876, 7.962], [4.594, 7.956, 12.393], [5.71, 3.882, 10.932], [6.502, 4.954, 10.028], [9.618, 4.761, 11.789], [3.93, 1.021, 12.126], [9.531, 10.223, 11.086], [3.097, 2.569, 8.138], [2.08, 8.963, 5.942], [1.762, 10.338, 6.773], [2.645, 7.499, 6.424], [8.332, 1.097, 7.422], [2.472, 10.2, 8.216], [7.482, 9.965, 5.602], [10.321, 6.966, 8.472], [2.72, 8.767, 10.493], [4.007, 6.961, 5.734], [0.539, 5.846, 9.395], [3.103, 10.197, 12.646], [2.395, 1.121, 6.018], [9.395, 10.088, 9.438], [4.298, 3.649, 10.152], [0.201, 0.15, 7.102], [9.241, 6.435, 7.351], [7.943, 5.784, 8.042], [0.233, 2.26, 10.537], [3.154, 8.936, 8.95], [0.036, 9.672, 15.122], [3.156, 2.587, 9.742], [5.884, 4.93, 5.45], [5.608, 4.146, 20.534], [5.61, 7.647, 20.527], [8.136, 0.653, 20.728], [3.177, 7.568, 18.338], [8.133, 7.651, 20.725], [4.351, 0.646, 22.111], [3.694, 0.414, 18.397], [9.601, 4.149, 22.123], [2.881, 7.643, 20.718], [1.792, 7.524, 16.914], [8.373, 2.385, 15.141], [0.361, 0.659, 20.53], [10.39, 1.064, 17.399], [2.212, 5.826, 18.974], [4.353, 4.144, 22.117], [6.814, 2.376, 16.735], [8.89, 0.398, 18.639], [5.641, 2.398, 22.491], [7.37, 9.488, 18.95], [0.357, 4.147, 20.54], [9.602, 7.65, 22.112], [5.214, 4.951, 15.934], [8.784, 4.346, 18.563], [3.202, 2.392, 22.546], [7.91, 2.366, 18.795], [3.801, 4.635, 14.604], [0.393, 9.401, 22.474], [2.251, 9.404, 18.91], [1.77, 9.397, 21.007], [0.359, 7.645, 20.529], [2.885, 0.65, 20.721], [3.203, 9.394, 22.532], [4.392, 6.059, 17.597], [9.732, 0.984, 15.467], [3.648, 4.286, 18.578], [2.745, 2.376, 18.847], [8.452, 5.905, 22.545], [9.605, 0.651, 22.114], [5.612, 0.657, 20.532], [1.766, 2.397, 21.02], [9.799, 8.933, 11.964], [5.641, 9.398, 22.479], [9.871, 9.173, 18.283], [7.018, 5.899, 21.016], [1.473, 2.403, 16.982], [8.133, 4.15, 20.737], [7.479, 5.894, 19.026], [3.203, 5.9, 22.542], [0.812, 5.612, 16.911], [7.02, 9.401, 21.015], [5.209, 3.574, 17.601], [7.522, 7.89, 16.874], [6.31, 9.482, 16.874], [4.578, 9.019, 17.892], [4.35, 7.644, 22.106], [1.765, 5.894, 21.019], [8.454, 9.4, 22.543], [8.517, 7.638, 18.483], [0.392, 5.901, 22.491], [7.017, 2.401, 21.022], [5.424, 0.902, 17.38], [7.734, 4.269, 16.932], [9.872, 6.156, 18.194], [0.06, 3.735, 17.717], [6.063, 3.326, 15.18], [2.48, 0.578, 16.902], [7.938, 0.436, 16.793], [10.122, 5.467, 15.434], [8.454, 2.399, 22.55], [5.641, 5.898, 22.483], [0.393, 2.396, 22.494], [2.882, 4.146, 20.734], [0.984, 9.457, 17.072], [2.468, 4.206, 16.909], [5.921, 9.221, 14.998], [6.455, 6.078, 14.856], [2.003, 7.662, 12.72], [6.207, 7.768, 13.663], [8.268, 4.555, 14.762], [0.364, 8.684, 13.508], [0.753, 2.169, 15.184]]}, "structure_after_r2SCAN": {"cell_angstrom": [10.5, 10.5, 28.0], "elements": "Si Si O O O O O Si O O Si O O O Si O O O Si O O Si Si O O O O Si O O O O Si O Si O Si O Si O O O O O Si O Si Si Si O O Si Si O O O O O O Si O O O O O Si O Si Si O Si O O O O Hf O Hf Hf Hf O O O O O O Hf Hf Hf O O O Hf Hf Hf O O O O O Hf O O O O Hf Hf O O Hf O Hf O O O Hf Hf O O O Hf Hf O O Hf O Hf Hf O Hf O Hf O O O O O O O O O O O O Mg O O O O Tm Tm Mg O", "tags": "000111010100000011001001000110110001111011011111100000000101101100010110222122122112112112122112112122221111222212121212121111222122111111112222111111111", "positions_angstrom": [[7.484, 8.54, 6.414], [7.099, 0.85, 6.402], [1.597, 6.34, 6.072], [5.587, 0.492, 12.155], [5.208, 4.341, 12.318], [8.267, 0.428, 11.695], [4.735, 9.194, 9.08], [3.326, 8.378, 11.918], [6.748, 2.186, 5.536], [0.286, 0.766, 11.22], [2.865, 2.581, 6.539], [6.34, 3.605, 7.647], [8.898, 7.745, 6.46], [1.711, 3.65, 6.102], [1.023, 4.974, 6.713], [5.766, 0.5, 7.302], [2.629, 4.629, 12.431], [8.206, 5.039, 12.442], [5.43, 6.338, 6.177], [4.28, 2.982, 5.899], [6.774, 2.56, 11.131], [6.027, 9.98, 8.553], [9.657, 0.68, 8.233], [9.966, 3.202, 11.644], [5.428, 6.012, 7.792], [2.886, 7.628, 8.028], [1.308, 4.886, 8.315], [3.84, 3.775, 13.132], [1.738, 6.156, 10.433], [9.919, 5.189, 6.521], [6.63, 0.341, 9.743], [0.231, 5.766, 12.514], [6.574, 5.019, 8.429], [10.076, 2.051, 9.027], [5.82, 3.424, 6.106], [1.717, 2.856, 10.355], [6.82, 0.931, 11.215], [3.616, 2.181, 12.827], [1.806, 5.926, 12.019], [6.456, 7.503, 5.748], [3.577, 1.033, 10.482], [9.809, 5.209, 10.165], [7.07, 8.876, 7.962], [4.618, 7.439, 11.953], [5.718, 3.758, 10.879], [6.473, 4.907, 10.032], [9.594, 4.805, 11.711], [3.984, 0.772, 12.06], [9.584, 10.162, 11.023], [3.097, 2.569, 8.138], [2.08, 8.963, 5.942], [1.762, 10.338, 6.773], [2.645, 7.499, 6.424], [8.332, 1.097, 7.422], [2.472, 10.2, 8.216], [7.482, 9.965, 5.602], [10.321, 6.966, 8.472], [2.655, 8.672, 10.45], [4.007, 6.961, 5.734], [0.568, 5.843, 9.37], [3.328, 9.887, 12.6], [2.395, 1.121, 6.018], [9.414, 10.058, 9.387], [4.352, 3.436, 10.114], [0.201, 0.15, 7.102], [9.241, 6.435, 7.351], [7.943, 5.784, 8.042], [0.237, 2.235, 10.545], [3.154, 8.936, 8.95], [-0.357, 8.418, 14.848], [3.15, 2.429, 9.736], [5.884, 4.93, 5.45], [5.301, 2.882, 20.046], [5.303, 6.383, 20.039], [7.829, -0.611, 20.24], [2.86, 6.338, 17.894], [7.826, 6.387, 20.237], [4.045, -0.618, 21.623], [3.351, -0.833, 17.837], [9.294, 2.885, 21.635], [2.575, 6.379, 20.23], [1.51, 6.266, 16.449], [7.981, 1.196, 14.701], [0.054, -0.605, 20.042], [10.031, -0.115, 16.935], [1.864, 4.558, 18.472], [4.046, 2.88, 21.629], [6.427, 1.194, 16.199], [8.552, -0.841, 18.138], [5.334, 1.134, 22.003], [7.044, 8.256, 18.472], [0.05, 2.883, 20.052], [9.295, 6.386, 21.624], [5.463, 4.098, 15.913], [8.528, 3.076, 18.096], [2.895, 1.128, 22.058], [7.592, 1.134, 18.282], [3.944, 4.349, 14.604], [0.086, 8.137, 21.986], [1.932, 8.16, 18.435], [1.463, 8.133, 20.519], [0.052, 6.381, 20.042], [2.579, -0.614, 20.233], [2.896, 8.13, 22.044], [4.193, 4.862, 17.405], [9.323, -0.245, 15.01], [3.344, 3.03, 18.064], [2.427, 1.103, 18.328], [8.145, 4.64, 22.057], [9.298, -0.614, 21.627], [5.305, -0.607, 20.044], [1.459, 1.133, 20.532], [9.805, 8.818, 11.8], [5.334, 8.134, 21.991], [9.511, 7.913, 17.778], [6.711, 4.635, 20.528], [1.137, 1.148, 16.446], [7.826, 2.886, 20.249], [7.186, 4.589, 18.561], [2.896, 4.635, 22.055], [0.572, 4.366, 16.449], [6.713, 8.137, 20.527], [5.02, 2.403, 17.247], [6.849, 6.41, 16.666], [6.013, 8.236, 16.373], [4.218, 7.79, 17.313], [4.043, 6.38, 21.618], [1.458, 4.63, 20.531], [8.147, 8.136, 22.055], [8.179, 6.374, 18.066], [0.085, 4.637, 22.003], [6.71, 1.136, 20.534], [5.049, -0.316, 16.784], [7.499, 3.122, 16.424], [9.536, 4.917, 17.644], [-0.22, 2.506, 17.245], [5.732, 2.404, 14.804], [2.12, -0.69, 16.372], [7.603, -0.819, 16.309], [9.993, 4.144, 14.894], [8.147, 1.135, 22.062], [5.334, 4.634, 21.995], [0.086, 1.132, 22.006], [2.575, 2.882, 20.246], [0.651, 8.183, 16.612], [2.182, 2.937, 16.376], [6.037, 7.876, 14.487], [6.636, 4.944, 14.552], [2.115, 7.413, 12.668], [6.226, 6.384, 13.057], [8.098, 3.404, 14.268], [0.144, 7.785, 13.147], [0.37, 0.901, 14.678]]}, "notes_on_the_results": {"known_limit": "Where our DFT code holds a lanthanide's 4f shell in the core, it uses pslibrary's PAW files with an added f projector. That projector was set by agreement with VASP, so a repeat in VASP isn't wholly independent. "}, "run_times": ["melt and quench of 2 cells with the learned potential PET-MAD, 64 runs (153 atoms): 1,889 to 3,567 s each on 4 vCPUs (AMD EPYC, Intel Xeon).", "r²SCAN relaxation in our DFT code, 128 runs (153 atoms): 100 to 646 s each on 16 vCPUs (AMD EPYC, Intel Xeon).", "HSE06 single point in our DFT code, 4 runs (153 atoms): 414 to 759 s each on 16 vCPUs (AMD EPYC)."]}